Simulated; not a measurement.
{"title": "Selective deposition: binding and first reactions of RuCp₂ [bis(cyclopentadienyl)ruthenium] on methylated amorphous SiO₂ (a model of SiOCH), with 2.8 Si–CH₃ and 1.4 OH per nm²", "notation": "A star marks what is bound to the surface. Cp is cyclopentadienyl.", "series": [{"series": "Selective deposition: RuCp₂ [bis(cyclopentadienyl)ruthenium] on each surface", "what_changes": "the surface"}, {"series": "Selective deposition: each precursor on methylated amorphous SiO₂ (a model of SiOCH), with 2.8 Si–CH₃ and 1.4 OH per nm²", "what_changes": "the precursor"}], "method": {"slab": "The slab was cut from a glass that the learned potential PET-MAD-S 1.6 quenched from the melt, and that r²SCAN+rVV10 relaxed to zero stress. Its lower part is held, and the cut bonds there are capped with H or OH. That potential chose which silanols to condense, and CH₃ then took the place of four of the six OH that were left. One OH lies in the open, and the other is sheltered, on a Si that also bears a CH₃. r²SCAN+rVV10 relaxed that, and found none of a learned potential's annealed forms lower. For this record DFT relaxed all but the 34 held atoms of the slab's 109 (Si₂₉C₄H₂₀O₅₆), in a periodic cell of 12.05 by 12.04 Å at 91° (1.45 nm²) that is 32.5 Å high.", "dft": "Plane-wave PAW DFT, with a cutoff of 540 eV (around which the plane waves fade out), the Γ point alone, Gaussian smearing of 0.01 eV and a dipole correction. Each gas is one molecule in a box, at the same cutoff. Structures were converged on r²SCAN+rVV10's own forces, to 0.03 eV/Å unless a doubt says otherwise, by our optimiser, in which a learned potential only chooses the next point. Each energy is then a single point with a search for lower electronic states, magnetic ones included. The values in HSE06-D3(BJ), optB88-vdW, rev-vdW-DF2 and ωB97M-V are such single points on r²SCAN+rVV10's structures, and not those methods' own minima or saddles.", "search_for_poses": "Poses of the whole molecule were proposed by the learned potential PET-MAD-S 1.6.0 and another learned potential, from 240 starts and by brief heating. DFT relaxed 7 of the lowest. The bound state is the lowest that stayed whole, of those and of the reactions' own starts, and a lower one may exist.", "search_for_reactions": "The sorts of reaction were chosen by rule, from the molecule's groups and the face's sites. Each was searched with the potential PET-MAD (PET-MAD-S 1.6, learned from r²SCAN without spin), with D3(BJ) added, from many docked starts at a few sites of each kind and from the lowest poses, by climbing from half-made bonds and by driving them. A second search with a learned potential proposed further paths. DFT followed the likeliest paths of the likeliest sorts, going by their tops and by how firmly their products are held. A product is its own path's, and a lower one may lie at another site. A saddle has a negative curvature in DFT, and was followed down on both sides. No barrier was searched for between the gas, the bound state and a path's own start. A lower path, or another reaction altogether, may exist.", "warnings": "The optimiser's points go through the program's interface for dynamics, which can warn of a trajectory's energy whenever the search jumps to an unrelated structure. A real change of electronic state at a given structure shows against its single point, and is then listed as a doubt.", "states": "All of these are r²SCAN+rVV10's, unless a key names another method. An atom's number is its place in the cell, and a bonded neighbour is any atom within about 1.3 times the sum of the covalent radii, which at a saddle can be a mere contact. Energies count from the surface before the step, with any arriving gas far away. An imaginary wavenumber is from DFT's curvature along a direction that the optimiser's model gave, so its size is a lower limit. A slab's gap and edges are those of the whole thin slab at its k-points, surface states and underside included, so they aren't the material's own. Where a molecule has no bound empty level, its LUMO is a state of its box. The dipole is the whole cell's, and is positive where its positive end is on top. Lists of vibrations hold the other atoms still, and so can give a smaller imaginary one. Positions are those of the molecule and the atoms that hold it, with the vacuum along +z."}, "known_errors": ["This method's transition states missed our check against measurements: r²SCAN+rVV10 put 18 of 19, mostly of small molecules on silicon and metals, lower against the gas than experiments do, and was off by 0.38 eV on average (76% of their mean size, or 3.7 decades in a rate at 250 °C), and rev-vdW-DF2 by 0.30 eV (59%). A second check judged r²SCAN+rVV10's mean errors by pass marks that we fixed beforehand. Its measurements are mostly of small molecules, and its desorptions mostly of weakly bound ones, near 200 K. The 55 free-energy barriers to desorption from metals were 22% off, mostly too high, which passes, but is no better than guessing one value for all (rev-vdW-DF2 was 30% off, mostly too low, and misses). Without Au and Ag r²SCAN+rVV10's error is 32%, which would miss. The 31 on bare oxides and graphite were 18% off, which passes (rev-vdW-DF2 was 29% off, and misses). The 20 prefactors of desorption were 1.5 decades off, mostly too high, which only just passes, but is no better than guessing one value for all. The 16 free-energy barriers to a first reaction on metals were 26% off, mostly too low, which misses (rev-vdW-DF2 was 26% off, mostly too low, and misses). The 14 free-energy barriers to a layer's decomposition on metals were 51% off, mostly too high, which misses, and is no better than guessing one value for all (rev-vdW-DF2 was 50% off, and misses). The worst was four times too high, in a perfect layer that left its fragments no free site, and 3 more layers gave no value. The 10 chances that a precursor reacts at a collision were 4.2 decades off, too high in 8, which misses, and is no better than guessing one value for all (rev-vdW-DF2 was 4.0 decades off, too high in 8, and misses). About half of those references are our estimates from the dose that saturates a face, whereas the calculation is for its best site. The 12 chances that H₂ or CH₄ reacts at a collision with a metal were 1.6 decades off, too high in 12, which passes (rev-vdW-DF2 was 1.0 decades off, too high in 10, and passes). The 43 full layers' densities were 27% off, which misses. On metals the outcome was right for 42 of 43 molecules that react on heating, and 18 of 27 that leave whole, which misses. Another 5 of its slowest cases hadn't ended. No rate was checked for a precursor of Mo, Ru or Hf, on a native oxide, or for any precursor on a layer.", "In r²SCAN+rVV10, 39 bound states moved by 0.02 eV on average (1% of the binding), and by 0.2 eV at most. The tops of 34 fastest reactions moved by 0.11 eV (11% of the barrier): four were lower by 0.1 to 0.5 eV, and three were higher, the worst by 0.8 and 1.2 eV. Once a slower reaction's top fell by 0.5 eV, which made it the fastest. Both searches share their potentials and their rules for sites, so they can miss the same path.", "Outside the rates, energies are electronic ones, extrapolated to no smearing, with no zero-point, thermal or entropy terms and no spin–orbit coupling. They hold for this slab and coverage, and the slab's size wasn't varied for this case.", "The face is one ideal slab, without steps, defects or impurities other than any that its description names, and it carries one such molecule in each cell.", "These are calculated steps on ideal slabs, and no forecast of whether or where a film grows, even where the methods agree. A rule that we built on such steps called 22 of 50 published cases of selective deposition rightly (44%), where always saying “no selectivity” gets 25.", "The SiOCH slab may not be in its lowest form. "], "doubts": ["This is one patch of 1.5 nm² of one glass, whose sites differ from each other and from other patches'. It has strained small rings, and hollows about 5 Å deep. Its methyls are all on top, where a real low-k film also has them inside, and often pores."], "binding": {"value": {"quantity": "adsorption energy, which is negative where it binds. With its sign turned it's the barrier to desorption, if none lies in the way of adsorption", "eV": {"r²SCAN+rVV10": -0.77, "HSE06-D3(BJ)": -0.84, "optB88-vdW": -0.89, "rev-vdW-DF2": -0.66, "ωB97M-V": -0.82}, "agreement": "The slab's 5 methods with dispersion agree on the sign, and span 0.23 eV, or 30% of r²SCAN+rVV10's value."}, "relaxed_poses_above_the_lowest_in_r²SCAN+rVV10_eV": "0.00, 0.00, 0.00, 0.00, 0.00, 0.07, 0.07. These are the relaxations' own energies, before any search for a lower magnetic state.", "shortest_distances_Å": {"its Ru to the face's H": 2.63}, "states": {"the surface alone": {"bonded_neighbours_Å": {"H107": "O106 0.96"}, "bader_charges_e": {"H107": 0.61}, "gap_eV": {"r²SCAN+rVV10": 6.29, "HSE06-D3(BJ)": 7.33}, "band_edges_from_the_vacuum_eV": {"r²SCAN+rVV10": {"highest_filled": -7.73, "lowest_empty": -1.43}, "HSE06-D3(BJ)": {"highest_filled": -8.57, "lowest_empty": -1.24}}, "dipole_e_Å": -0.13}, "the free molecule": {"bonded_neighbours_Å": {"Ru110": "10 C at 2.18 to 2.18", "C113": "H118 1.08, C114 1.43, C112 1.43, Ru110 2.18"}, "bader_charges_e": {"Ru110": 0.66, "C113": -0.11}, "homo_lumo_gap_eV": {"r²SCAN+rVV10": 4.29, "HSE06-D3(BJ)": 5.16}}, "the bound molecule": {"bonded_neighbours_Å": {"H107": "O106 0.97", "Ru110": "10 C at 2.17 to 2.20", "C113": "H118 1.08, C114 1.43, C112 1.43, Ru110 2.20"}, "bader_charges_e": {"H107": 0.61, "Ru110": 0.64, "C113": -0.13, "sum over the atoms from the gas": 0.05}, "gap_eV": {"r²SCAN+rVV10": 3.57, "HSE06-D3(BJ)": 4.53}, "dipole_e_Å": 0.0}}, "vibrations": {"method": "r²SCAN+rVV10, harmonic, with imaginary wavenumbers written as negative", "moving_atoms": "C10H10Ru", "zero_point_energy_less_the_reactants_eV": 0.04, "wavenumbers_per_cm": [3260, 3256, 3253, 3237, 3230, 3228, 3219, 3217, 3215, 3205, 1438, 1435, 1432, 1431, 1387, 1384, 1368, 1365, 1273, 1270, 1124, 1121, 1073, 1071, 1063, 1062, 1020, 1018, 1009, 1007, 916, 904, 900, 894, 863, 857, 851, 849, 837, 829, 825, 820, 818, 816, 614, 611, 596, 594, 451, 448, 397, 392, 382, 332, 165, 158, 91, 74, 58, 45, 40, 30, 16]}, "positions_Å": "O106 -1.24 12.94 15.96; H107 -0.33 12.70 16.20; Ru110 1.77 12.57 17.77; C111 2.37 14.59 18.29; C112 1.29 14.65 17.35; C113 1.74 14.04 16.14; C114 3.08 13.59 16.33; C115 3.47 13.93 17.66; H116 2.35 14.97 19.30; H117 0.32 15.08 17.53; H118 1.18 13.98 15.21; H119 3.70 13.10 15.60; H120 4.43 13.72 18.11; C121 1.04 11.57 19.56; C122 2.24 10.93 19.12; C123 2.02 10.39 17.82; C124 0.68 10.70 17.45; C125 0.07 11.42 18.52; H126 0.89 12.07 20.50; H127 3.16 10.87 19.68; H128 2.74 9.86 17.23; H129 0.18 10.39 16.54; H130 -0.95 11.79 18.54"}, "reactions": [{"sort": "exchange of its C₅H₅ with the face's O–H", "equation": "O–H* + RuCp₂ → O–Ru(C₅H₅)* + CpH", "reacting_bonds": {"where_the_path's_search_began": "at an OH bonded to one Si, with that group's own hydrogen", "bonds_to_form": ["H107–C114", "Ru110–O106"], "bonds_to_break": ["O106–H107"], "bonds_free_to_break_or_stay": ["Ru110–C111", "Ru110–C112", "Ru110–C113", "Ru110–C114", "Ru110–C115"]}, "outcome": "One saddle was found on the path. Another proposed path has a saddle 0.10 eV lower in r²SCAN+rVV10, but was passed over, as its product was poorer or its other stages higher or not found.", "values": [{"quantity": "barrier, from the bound molecule to the highest saddle", "eV": {"r²SCAN+rVV10": 2.11, "HSE06-D3(BJ)": 2.3, "optB88-vdW": 1.95, "rev-vdW-DF2": 2.03, "ωB97M-V": 2.46}, "agreement": "The slab's 5 methods with dispersion span 0.51 eV, or 24% of r²SCAN+rVV10's value."}, {"quantity": "energy of the highest saddle, from the reactants apart", "eV": {"r²SCAN+rVV10": 1.35, "HSE06-D3(BJ)": 1.46, "optB88-vdW": 1.05, "rev-vdW-DF2": 1.37, "ωB97M-V": 1.65}, "agreement": "The slab's 5 methods with dispersion agree on the sign, and span 0.60 eV, or 44% of r²SCAN+rVV10's value."}, {"quantity": "reaction energy with all the products on the surface, from the reactants apart", "eV": {"r²SCAN+rVV10": 0.45, "HSE06-D3(BJ)": 0.63, "optB88-vdW": 0.16, "rev-vdW-DF2": 0.48, "ωB97M-V": 0.7}, "agreement": "The slab's 5 methods with dispersion agree on the sign, and span 0.54 eV, or 120% of r²SCAN+rVV10's value."}, {"quantity": "reaction energy with the by-product in the gas, from the reactants apart", "eV": {"r²SCAN+rVV10": 2.08, "HSE06-D3(BJ)": 2.07, "optB88-vdW": 1.67, "rev-vdW-DF2": 1.98, "ωB97M-V": 2.09}, "agreement": "The slab's 5 methods with dispersion agree on the sign, and span 0.42 eV, or 20% of r²SCAN+rVV10's value."}, {"quantity": "desorption energy of the by-product, which includes the surface's relaxation afterwards, with no barrier searched for", "eV": {"r²SCAN+rVV10": 1.64, "HSE06-D3(BJ)": 1.45, "optB88-vdW": 1.51, "rev-vdW-DF2": 1.5, "ωB97M-V": 1.39}, "agreement": "The slab's 5 methods with dispersion agree on the sign, and span 0.25 eV, or 15% of r²SCAN+rVV10's value."}], "states": [{"state": "the path's start", "is": "a minimum", "energy_eV": -0.77, "lengths_Å": {"H107–C114": 2.67, "Ru110–O106": 3.54, "O106–H107": 0.97, "Ru110–C111": 2.17, "Ru110–C112": 2.19, "Ru110–C113": 2.19, "Ru110–C114": 2.19, "Ru110–C115": 2.17}, "bonded_neighbours_Å": {"O106": "H107 0.97, Si71 1.60", "H107": "O106 0.97", "Ru110": "10 C at 2.17 to 2.20", "C111": "H116 1.08, C112 1.43, C115 1.43, Ru110 2.17", "C112": "H117 1.08, C111 1.43, C113 1.43, Ru110 2.19", "C113": "H118 1.08, C112 1.43, C114 1.43, Ru110 2.19", "C114": "H119 1.08, C115 1.43, C113 1.43, Ru110 2.19", "C115": "H120 1.08, C114 1.43, C111 1.43, Ru110 2.17"}, "bader_charges_e": {"O106": -1.48, "H107": 0.61, "Ru110": 0.64, "C111": -0.11, "C112": -0.1, "C113": -0.12, "C114": -0.11, "C115": -0.11, "sum over the atoms from the gas": 0.05}, "gap_eV": {"r²SCAN+rVV10": 3.57, "HSE06-D3(BJ)": 4.53}, "dipole_e_Å": 0.0}, {"state": "the saddle", "is": "a saddle", "energy_eV": 1.35, "lengths_Å": {"H107–C114": 1.35, "Ru110–O106": 2.16, "O106–H107": 1.26, "Ru110–C111": 2.16, "Ru110–C112": 2.56, "Ru110–C113": 3.09, "Ru110–C114": 3.01, "Ru110–C115": 2.39}, "angles_deg": {"O106–H107–C114": 156, "Ru110–C114–H107": 56, "H107–O106–Ru110": 91, "C111–Ru110–O106": 107, "C112–Ru110–O106": 91, "C113–Ru110–O106": 65, "C114–Ru110–O106": 56, "C115–Ru110–O106": 80}, "imaginary_wavenumber_per_cm": 1084, "bonded_neighbours_Å": {"O106": "Si71 1.60, Ru110 2.16", "H107": "C114 1.35", "Ru110": "C122 2.09, C123 2.11, C121 2.12, C111 2.16, C124 2.18, C125 2.18, C115 2.39, O106 2.16", "C111": "H116 1.08, C115 1.42, C112 1.44, Ru110 2.16", "C112": "H117 1.08, C113 1.39, C111 1.44", "C113": "H118 1.08, C112 1.39, C114 1.43", "C114": "H119 1.08, H107 1.35, C113 1.43, C115 1.46", "C115": "H120 1.08, C111 1.42, C114 1.46, Ru110 2.39"}, "bader_charges_e": {"O106": -1.45, "H107": 0.42, "Ru110": 0.81, "C111": -0.11, "C112": -0.11, "C113": -0.04, "C114": -0.18, "C115": -0.12}, "gap_eV": {"r²SCAN+rVV10": 2.37, "HSE06-D3(BJ)": 3.47}, "dipole_e_Å": 0.02}, {"state": "the path's end", "is": "a minimum", "energy_eV": 0.45, "lengths_Å": {"H107–C114": 1.09, "Ru110–O106": 2.07, "O106–H107": 2.3, "Ru110–C111": 2.13, "Ru110–C112": 2.16, "Ru110–C113": 2.26, "Ru110–C114": 2.74, "Ru110–C115": 2.21}, "bonded_neighbours_Å": {"O106": "Si71 1.56, Ru110 2.07", "H107": "C114 1.09", "Ru110": "O106 2.07, 9 C at 2.13 to 2.26", "C111": "H116 1.08, C115 1.42, C112 1.44, Ru110 2.13", "C112": "H117 1.08, C113 1.41, C111 1.44, Ru110 2.16", "C113": "H118 1.08, C112 1.41, C114 1.51, Ru110 2.26", "C114": "H107 1.09, H119 1.10, C115 1.51, C113 1.51", "C115": "H120 1.08, C111 1.42, C114 1.51, Ru110 2.21"}, "bader_charges_e": {"O106": -1.49, "H107": 0.03, "Ru110": 0.95, "C111": -0.11, "C112": -0.1, "C113": -0.1, "C114": 0.08, "C115": -0.1}, "gap_eV": {"r²SCAN+rVV10": 2.87, "HSE06-D3(BJ)": 4.05}, "dipole_e_Å": 0.47}, {"state": "the surface after the step", "is": "a minimum", "lengths_Å": {"Ru110–O106": 1.93}, "bonded_neighbours_Å": {"O106": "Si71 1.60, Ru110 1.93", "Ru110": "O106 1.93, C124 2.09, C123 2.10, C125 2.11, C122 2.13, C121 2.13"}, "bader_charges_e": {"O106": -1.46, "Ru110": 0.75}, "gap_eV": {"r²SCAN+rVV10": 2.35, "HSE06-D3(BJ)": 3.61}, "band_edges_from_the_vacuum_eV": {"r²SCAN+rVV10": {"highest_filled": -4.64, "lowest_empty": -2.29}, "HSE06-D3(BJ)": {"highest_filled": -5.33, "lowest_empty": -1.72}}, "dipole_e_Å": 0.09}, {"state": "the leaving gas", "is": "a molecule of C₅H₆", "lengths_Å": {"H107–C114": 1.1}, "bonded_neighbours_Å": {"H107": "C114 1.10", "C111": "H116 1.08, C115 1.35, C112 1.46", "C112": "H117 1.08, C113 1.35, C111 1.46", "C113": "H118 1.08, C112 1.35, C114 1.50", "C114": "H107 1.10, H119 1.10, C115 1.50, C113 1.50", "C115": "H120 1.08, C111 1.35, C114 1.50"}, "bader_charges_e": {"H107": 0.03, "C111": -0.04, "C112": -0.04, "C113": -0.05, "C114": 0.02, "C115": -0.05}, "homo_lumo_gap_eV": {"r²SCAN+rVV10": 4.15, "HSE06-D3(BJ)": 5.0}}], "vibrations_at_its_top": {"method": "r²SCAN+rVV10, harmonic, with imaginary wavenumbers written as negative", "moving_atoms": "C10H11ORu", "zero_point_energy_less_the_reactants_eV": -0.11, "wavenumbers_per_cm": [3278, 3238, 3227, 3218, 3214, 3205, 3204, 3201, 3178, 3154, 1470, 1449, 1437, 1425, 1401, 1388, 1375, 1369, 1341, 1273, 1271, 1125, 1122, 1104, 1079, 1077, 1062, 1061, 1016, 1013, 1005, 990, 943, 919, 908, 901, 861, 855, 849, 848, 840, 830, 828, 826, 812, 779, 754, 679, 633, 592, 573, 479, 451, 432, 381, 328, 295, 242, 185, 152, 139, 105, 92, 82, 75, 66, 48, 29, -1072]}, "positions_Å": {"the saddle": "Si71 10.32 0.71 14.53; O106 11.05 0.86 15.95; H107 10.49 0.10 16.78; Ru110 12.91 0.75 17.06; C111 12.62 -0.70 18.63; C112 12.47 -1.71 17.62; C113 11.13 -1.77 17.24; C114 10.41 -0.71 17.86; C115 11.37 -0.02 18.72; H116 13.44 -0.63 19.33; H117 13.25 -2.37 17.28; H118 10.73 -2.45 16.50; H119 9.34 -0.73 18.06; H120 11.12 0.72 19.46; C121 15.01 0.86 17.26; C122 14.37 1.74 18.19; C123 13.61 2.71 17.44; C124 13.84 2.44 16.05; C125 14.69 1.32 15.93; H126 15.65 0.02 17.50; H127 14.41 1.68 19.27; H128 13.01 3.50 17.85; H129 13.39 2.97 15.22; H130 15.05 0.89 15.01", "the surface after the step": "Si71 10.38 0.71 14.52; O106 11.37 0.84 15.77; Ru110 13.10 1.35 16.44; C121 15.13 0.91 16.92; C122 14.54 1.67 17.97; C123 14.10 2.91 17.43; C124 14.42 2.92 16.03; C125 15.06 1.68 15.72; H126 15.52 -0.10 17.00; H127 14.40 1.34 18.99; H128 13.57 3.69 17.96; H129 14.20 3.70 15.32; H130 15.40 1.37 14.75"}}], "rates": {"about": "Rates are by transition-state theory, from each named method's energies on r²SCAN+rVV10's structures, with a value for each temperature. The spread is the range of the methods' logarithms. rev-vdW-DF2 and optB88-vdW are close kin, so their agreement shows little. Gases are ideal, with their translation, rigid rotation, symmetry number and spin. Calculated vibrations are r²SCAN+rVV10's harmonic ones, of the whole molecule and of the surface's light atoms that it engages. A small imaginary one counts as real, and any under 50 cm⁻¹ is raised to that. Every site is taken to cover 0.2 nm², to match the calculated one, to ignore its neighbours and to trap each molecule that strikes it while it's empty. Desorption follows from that by detailed balance. “At once” marks a constant over kT/h, about 10¹³ s⁻¹, where this theory fails and no spread is given. A reaction's rate is how fast an unreacted site is converted for good, if that were its only reaction. A product can fall back until its by-product leaves, or until a further step uses it up, which is assumed to take a second. Only the time that a site spends unreacted is counted, so a rate can exceed that step's. The rate includes the wait for a molecule, so it can't exceed the collisions, and methods that all reach that limit may still differ on the barrier. Tunnelling, other conformers and a weakly bound molecule's free gliding are left out, so the spread isn't the whole error. These are single steps on an ideal face, and not rates of growth.", "celsius": [150, 250, 350, 450], "gas_pressure_Pa": 10, "log10_collisions_with_a_site_per_second": [4.2, 4.2, 4.1, 4.1], "the_whole_molecule": {"vibrations": "calculated", "entropy_of_adsorption_J_per_mol_K_at_250_C_and_1_bar": -164, "desorption": {"log10_prefactor_per_second_at_250_C": 16.5, "arrhenius_activation_energy_eV_at_250_C": {"r²SCAN+rVV10": 0.64, "rev-vdW-DF2": 0.53, "optB88-vdW": 0.77, "HSE06-D3(BJ)": 0.72, "ωB97M-V": 0.69}, "log10_rate_constant_per_second": {"r²SCAN+rVV10": [8.8, 10.3, 11.3, 12.0], "rev-vdW-DF2": [10.1, 11.4, 12.2, 12.7], "optB88-vdW": [7.3, 9.1, 10.3, 11.1], "HSE06-D3(BJ)": [8.0, 9.6, 10.7, 11.5], "ωB97M-V": [8.3, 9.8, 10.9, 11.6], "spread": [2.8, 2.3, 1.9, 1.6]}}, "log10_share_of_sites_taken_if_it_did_not_react": {"r²SCAN+rVV10": [-4.6, -6.1, -7.2, -7.9], "rev-vdW-DF2": [-5.9, -7.2, -8.0, -8.6], "optB88-vdW": [-3.1, -4.9, -6.1, -7.0], "HSE06-D3(BJ)": [-3.7, -5.4, -6.6, -7.4], "ωB97M-V": [-4.0, -5.7, -6.8, -7.5], "spread": [2.8, 2.3, 1.9, 1.6]}}, "reactions": [{"equation": "O–H* + RuCp₂ → O–Ru(C₅H₅)* + CpH", "vibrations": "calculated", "over_its_transition_state_from_the_bound_molecule": {"log10_prefactor_per_second_at_250_C": 12.2, "arrhenius_activation_energy_eV_at_250_C": {"r²SCAN+rVV10": 1.96, "rev-vdW-DF2": 1.88, "optB88-vdW": 1.8, "HSE06-D3(BJ)": 2.15, "ωB97M-V": 2.31}, "log10_rate_constant_per_second": {"r²SCAN+rVV10": [-11.2, -6.7, -3.6, -1.4], "rev-vdW-DF2": [-10.1, -5.9, -2.9, -0.8], "optB88-vdW": [-9.2, -5.1, -2.3, -0.3], "HSE06-D3(BJ)": [-13.4, -8.5, -5.2, -2.8], "ωB97M-V": [-15.3, -10.1, -6.5, -3.9], "spread": [6.1, 5.0, 4.2, 3.6]}}, "log10_reverse_rate_constant_per_second": {"r²SCAN+rVV10": [4.6, 6.3, 7.5, 8.3], "rev-vdW-DF2": [4.7, 6.4, 7.6, 8.4], "optB88-vdW": [4.7, 6.4, 7.5, 8.4], "HSE06-D3(BJ)": [5.4, 6.9, 8.0, 8.8], "ωB97M-V": [4.0, 5.9, 7.1, 8.0], "spread": [1.4, 1.0, 0.9, 0.8]}, "desorption_of_its_by_product": {"log10_prefactor_per_second_at_250_C": 18.6, "arrhenius_activation_energy_eV_at_250_C": {"r²SCAN+rVV10": 1.51, "rev-vdW-DF2": 1.37, "optB88-vdW": 1.38, "HSE06-D3(BJ)": 1.32, "ωB97M-V": 1.26}, "log10_rate_constant_per_second": {"r²SCAN+rVV10": [0.6, 4.1, 6.4, 8.0], "rev-vdW-DF2": [2.3, 5.4, 7.5, 9.0], "optB88-vdW": [2.1, 5.3, 7.4, 8.9], "HSE06-D3(BJ)": [2.9, 5.9, 7.9, 9.4], "ωB97M-V": [3.5, 6.4, 8.4, 9.7], "spread": [2.9, 2.3, 2.0, 1.7]}}, "log10_chance_that_a_colliding_molecule_reacts_before_it_leaves": {"r²SCAN+rVV10": [-23.9, -19.2, -16.1, -13.9], "rev-vdW-DF2": [-22.7, -18.3, -15.5, -13.7], "optB88-vdW": [-19.1, -15.3, -12.9, -11.5], "HSE06-D3(BJ)": [-23.8, -19.2, -16.2, -14.3], "ωB97M-V": [-24.2, -20.0, -17.4, -15.5], "spread": [5.1, 4.7, 4.5, 4.0]}, "log10_rate_per_site_per_second": {"r²SCAN+rVV10": [-19.6, -15.1, -11.9, -9.8], "rev-vdW-DF2": [-18.5, -14.1, -11.3, -9.6], "optB88-vdW": [-14.8, -11.1, -8.8, -7.4], "HSE06-D3(BJ)": [-19.6, -15.0, -12.1, -10.2], "ωB97M-V": [-20.0, -15.8, -13.3, -11.4], "spread": [5.2, 4.7, 4.5, 4.0]}}]}, "run_times": ["placing of the adsorbate's starts, by geometry alone: 5 s on 4 vCPUs (AMD EPYC).", "relaxations with a learned potential, and not DFT, 2 runs (130 atoms): 1 to 50 s each on one shared H100.", "anneals by molecular dynamics, and relaxations with a learned potential, and not DFT, 2 runs (119 to 130 atoms): 35 to 52 s each on one shared H100.", "search for poses with the learned potential PET-MAD-S 1.6.0 and D3 (130 atoms): 1,173 s on 16 vCPUs (AMD EPYC).", "r²SCAN+rVV10 relaxation, with the learned potential PET-MAD choosing the steps, 11 runs (109 to 130 atoms): 42 to 202 s each on 16 vCPUs (AMD EPYC, Intel Xeon).", "r²SCAN+rVV10 single point, with a search for lower electronic states, 8 runs (109 to 130 atoms): 46 to 138 s each on 16 vCPUs (AMD EPYC).", "r²SCAN+rVV10 relaxation of a molecule in the DFT code, with the learned potential PET-MAD choosing the steps, 2 runs (11 to 21 atoms): 20 to 28 s each on 8 vCPUs (AMD EPYC).", "r²SCAN+rVV10 single point of a molecule in the DFT code, with a search for lower electronic states, 2 runs (11 to 21 atoms): 35 to 63 s each on 8 vCPUs (AMD EPYC).", "search for the step's paths with the learned potential PET-MAD and D3(BJ) (130 atoms): 7,003 s on 16 vCPUs (Intel Xeon).", "first guesses at the step's saddles with the learned potential PET-MAD and D3(BJ) (130 atoms): 434 s on 16 vCPUs (AMD EPYC).", "searches for saddles and their ends with a learned potential, and not DFT, 3 runs (130 atoms): 37 to 299 s each on one shared H100.", "turning groups about their bonds, with no energies: 2 s on 4 vCPUs (AMD EPYC).", "checks of the proposed structures with the learned potential PET-MAD and D3(BJ) (130 atoms): 1,434 s on 8 vCPUs (Intel Xeon).", "r²SCAN+rVV10 search for saddles and their ends in the DFT code, with the learned potential PET-MAD choosing the steps (130 atoms): 1,510 s on 16 vCPUs (AMD EPYC).", "rev-vdW-DF2 single point of a molecule in the DFT code, with a search for lower electronic states, 2 runs (11 to 21 atoms): 17 to 24 s each on 8 vCPUs (AMD EPYC).", "optB88-vdW single point of a molecule in the DFT code, with a search for lower electronic states, 2 runs (11 to 21 atoms): 16 to 28 s each on 8 vCPUs (AMD EPYC).", "HSE06-D3(BJ) single point of a molecule in the DFT code, with a search for lower electronic states (21 atoms): 12 s on one H200.", "ωB97M-V single point of a molecule in the DFT code, with a search for lower electronic states (21 atoms): 16 s on one H200.", "HSE06-D3(BJ) single point of a molecule in the DFT code, with a search for lower electronic states (11 atoms): 20 s on 8 vCPUs (AMD EPYC).", "ωB97M-V single point of a molecule in the DFT code, with a search for lower electronic states (11 atoms): 98 s on 8 vCPUs (Intel Xeon).", "rev-vdW-DF2 single point, with a search for lower electronic states, 2 runs (109 to 130 atoms): 34 to 52 s each on 16 vCPUs (AMD EPYC).", "optB88-vdW single point, with a search for lower electronic states, 2 runs (109 to 130 atoms): 43 to 51 s each on 16 vCPUs (AMD EPYC).", "HSE06-D3(BJ) single point, with a search for lower electronic states, 2 runs (109 to 130 atoms): 13 to 16 s each on one H200.", "ωB97M-V single point, with a search for lower electronic states, 2 runs (109 to 130 atoms): 28 to 32 s each on one H200.", "rev-vdW-DF2 single points on 4 structures in the DFT code, with a search for lower electronic states (130 atoms): 169 s on 16 vCPUs (AMD EPYC).", "optB88-vdW single points on 4 structures in the DFT code, with a search for lower electronic states (130 atoms): 165 s on 16 vCPUs (AMD EPYC).", "HSE06-D3(BJ) single points on 4 structures in the DFT code, with a search for lower electronic states (130 atoms): 93 s on one H200.", "ωB97M-V single points on 4 structures in the DFT code, with a search for lower electronic states (130 atoms): 217 s on one H200.", "r²SCAN+rVV10 force constants by finite differences in the DFT code, 9 runs (109 to 130 atoms): 140 to 1,040 s each on 16 vCPUs (AMD EPYC).", "r²SCAN+rVV10 force constants by finite differences in the DFT code, 2 runs (11 to 21 atoms): 263 to 819 s each on 8 vCPUs (AMD EPYC)."]}